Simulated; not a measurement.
{"formula": "BaRuSi", "space_group": "P4/nmm", "property": "plasma frequency and Fermi velocity", "method": {"name": "r²SCAN", "program": "The DFT code and BoltzTraP2 26.3.1", "known_error": "In our tests on 28 metals, its plasma frequencies missed the measured ones by 13% in the median and were mostly too high, most of all in the magnets Fe and FeSn, at 1.7 and 2.6 times the measured."}, "notes": ["BoltzTraP2 interpolated the bands from 288 irreducible k-points. The sums over the Fermi surface are at 300 K, without spin–orbit coupling. The plasma frequency is Drude's, unscreened. All electrons are taken to have one mean free path λ, which isn't calculated. Correlations that make electrons heavier are left out."], "caution": "The crystal's structure or ground state is in some doubt; see the notes after the results.", "structure": {"origin_choice": 2, "cell": {"a": 4.293, "c": 9.711}, "sites": [["Ba", "2c", 0.25, 0.25, 0.273], ["Ru", "2a", 0.75, 0.25, 0], ["Si", "2c", 0.25, 0.25, 0.8968]], "relaxed_in": "r²SCAN", "starting_structure": "a calculated one, made by putting other elements into a structure from the Materials Project or the Crystallography Open Database and relaxing it with the learned potential PET-OMat"}, "values": {"plasma_frequency_eV": 1.74, "rms_fermi_velocity_1e5_m_per_s": 2.66, "resistivity_times_mean_free_path_1e-16_ohm_m2": 45.7, "lowest_plasma_frequency_eV": 1.34, "highest_plasma_frequency_eV": 1.92, "resistivity_times_mean_free_path_along_best_axis_1e-16_ohm_m2": 39.3, "resistivity_times_mean_free_path_along_worst_axis_1e-16_ohm_m2": 67.7}, "ground_state": {"method": "r²SCAN", "program": "dft", "energy_above_hull_meV_per_atom": 0, "magnetic_order": "none"}, "notes_on_the_results": {"notes": ["The plasma frequency is 1.92 eV in the ab plane and 1.34 along c, with a root mean square of 1.74. On their own k-mesh, these sums have 0.49 states per eV and atom at the Fermi level.", "The resistivity times λ is 39.3 × 10⁻¹⁶ Ω m² in the ab plane and 67.7 along c, with a harmonic mean of 45.7.", "The remaining notes are on the crystal's structure and ground state.", "The crystal's relaxation moved far from the starting structure."]}, "run_times": {"this_property": ["r²SCAN single point with band energies, 2 runs (6 atoms, 256 k-points): 10 s (bands at 50 k-points) and 13 s (bands at 126 k-points) on 4 vCPUs (AMD EPYC).", "r²SCAN single point with band energies, 3 runs (6 atoms, 256 k-points): from 10 s to 14 s (both of those: bands at 320 k-points) on 16 vCPUs (AMD EPYC), summing to 35 s.", "BoltzTraP2, band interpolation and Boltzmann transport, 3 runs (6 atoms, 5 bands): from 2 s (50 irreducible k-points) to 5 s (288 irreducible k-points) on 4 vCPUs (AMD EPYC), summing to 10 s.", "Together these used 12 vCPU-minutes."]}}